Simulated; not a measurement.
{"formula": "GeTe", "space_group": "R3m", "property": "a dopant's or impurity's charge states, levels and formation energy", "of": {"defect": "Ti on Ge's site"}, "series": ["Guests on Ge's site in GeTe (R3m)", "Ti on Ge's site in different crystals"], "results": {"r²SCAN+rVV10": {"method": {"name": "r²SCAN+rVV10 supercell at one k-point, searched from several starting structures in PBEsol, corrected for its size, and set against HSE06's band edges, with the energies of the states that are stable or nearly so from a larger supercell of 100 atoms at four k-points", "program": "VASP 6.6.1 for the supercells and the alignment of the band edges, and our DFT code for the host's permittivities, gap in HSE06 and competing phases, with our own scripts for the search, the relaxations and the size correction", "known_error": "As it's run here, against 45 measured levels of 3d metals on a site (19 in Si or Ge), this method was 0.21 eV off on average, or 17% of the gap (101% at worst), and mostly too high, where guessing mid-gap is 24% off. Any that it didn't find in the gap (8) count as at its edge. That missed our pass mark, since it often mistook the change from one guest to another. As it's run here, 30 levels of 3d metals were 0.19 eV from measured ones on average, or 22% of their mean depth, and mostly too high. Any that it didn't find in the gap (1) count as at its edge. For impurities of all sorts it missed our pass mark in Ge, since it lacked over a fifth of the levels and it often mistook the change from one guest to another: 29 levels were 24% of the gap off on average, and mostly too high. The tests of the method as it's run here weren't blind: the calculation, and our rules for which values count, were refined after results on those cases had been seen, though nothing was fitted to them. With earlier builds and no larger supercell, a blind test passed our mark on 28 levels of Ti to Cu, nearly all in tetrahedral semiconductors, whose depths were 0.18 eV from measured ones on average (21% of the mean depth), though both in gaps of over 3.5 eV were 0.8 eV too high. Formation energies were checked only for 8 interstitial 3d metals in Si, and were 0.43 eV (16%) from measured ones on average, and mostly too low.", "formation_energies": "They are VASP's, all lowered by 0.06 eV, which is our DFT code's difference from it on single points at a charge of 0, each with its own elements. That is because VASP's PAW files here are lighter."}, "values": {"host_band_gap_in_HSE06_eV": 0.72, "stable_charges": [2, 1, 0], "transition_levels": [{"charges": "+2/+1", "above_valence_band_eV": 0.09, "below_conduction_band_eV": 0.63}, {"charges": "+1/0", "above_valence_band_eV": 0.34, "below_conduction_band_eV": 0.38}], "formation_energy_with_fermi_level_at_valence_band_top_eV": {"+2": 1.03, "+1": 1.12, "0": 1.46, "-1": 2.4, "-2": 3.23, "-4": 5.02}, "formation_energy_with_fermi_level_in_mid_gap_eV": 1.46, "growth_for_these_energies": {"favours_the_defect": "most", "chemical_potentials_from_elements_at_0_K_eV": {"Ti": -2.34, "Ge": 0.0}, "in_equilibrium_with": ["elemental Ge", "solid TiTe₂ from the Materials Project"]}, "unpaired_electrons": {"+2": 0, "+1": 1, "0": 2}, "capture_of_a_carrier": {"charge_before": 1, "captures": "electron", "zero_phonon_line_eV": 0.38, "relaxation_energy_eV": 0.09, "mean_phonon_energy_meV": null, "huang_rhys_factor": null, "classical_barrier_to_nonradiative_capture_eV": null, "emission_peak_if_radiative_eV": 0.29, "emission_width_at_300_K_eV": 0.16}}, "bader_charges": {"method": "Bader's partition of r²SCAN+rVV10's density in our DFT code, on VASP's structures and spins, in units of e. They are usually much smaller than formal charges.", "by_the_cell's_charge": {"+2": {"guest": 1.51, "atom_that_it_replaces": 0.39, "nearest_neighbours": [{"element": "Te", "count": 6, "mean_charge": -0.5, "in_the_perfect_crystal": -0.39}]}, "+1": {"guest": 1.41, "atom_that_it_replaces": 0.39, "nearest_neighbours": [{"element": "Te", "count": 6, "mean_charge": -0.53, "in_the_perfect_crystal": -0.39}]}, "0": {"guest": 1.24, "atom_that_it_replaces": 0.39, "nearest_neighbours": [{"element": "Te", "count": 6, "mean_charge": -0.55, "in_the_perfect_crystal": -0.39}]}}}, "second_code": {"method": "Our DFT code repeated the stable states in r²SCAN+rVV10 as single points on VASP's structures and spins, with its own PAW files and its own energies of the elements. It then searched each for a lower electronic state, with the spin free and the atoms held. The structures, the band edges, any change in a larger supercell and any hydrogen-like estimate are taken from the first calculation, so those aren't checked.", "levels_above_valence_band": {"(+2/+1)": {"VASP_eV": 0.09, "dft_eV": 0.06, "difference_as_percent_of_the_gap": -4.4}, "(+1/0)": {"VASP_eV": 0.34, "dft_eV": 0.33, "difference_as_percent_of_the_gap": -1.5}}, "formation_energy_from_the_elements_in_mid_gap": {"VASP_eV": -0.82, "dft_eV": -0.88, "difference_as_percent": -6.8}, "search_by_charge": {"+2": "It found no state more than 0.05 eV lower.", "+1": "It found no state more than 0.05 eV lower.", "0": "It found no state more than 0.05 eV lower."}}, "g0w0": {"method": "Our DFT code ran G₀W₀ from r²SCAN, without spin–orbit coupling, on the host's own cell, with a k-mesh of 6×6×6, and on the defect's closed shells, with the supercell's 50 sites and one k-point. A closed shell's quasiparticle gives the level with the atoms held, and our own code corrects that for the cell's size, taking its charge as a point. VASP's energy of the relaxation that follows is added where an electron leaves, and subtracted where one arrives. A level that takes several electrons at once is the mean of its steps. These levels weren't converged in the cell's size or checked against measurements, and a d or f level can depend strongly on the functional from which G₀W₀ starts.", "host's_gap_eV": 0.72, "levels": {"(+2/+1)": {"r²SCAN+rVV10's_level_as_percent_of_HSE06's_gap": 13, "doubt": "Our DFT code warned of this quasiparticle, or it mixes several of r²SCAN's orbitals.", "G₀W₀'s_level_above_its_valence_band_eV": 0.29, "as_percent_of_its_gap": 41, "steps": [{"from_charge": 2, "to_charge": 1, "G₀W₀'s_level_with_the_atoms_held_eV": 0.28, "r²SCAN+rVV10's_relaxation_energy_eV": 0.08, "change_in_a_larger_supercell_eV": 0.09}]}}}}, "HSE06": {"method": {"name": "HSE06 supercell at one k-point, with the atoms relaxed from where r²SCAN+rVV10 left them after a search in PBEsol, and corrected for its size, with r²SCAN+rVV10's changes of energy in a larger supercell of 100 atoms at four k-points", "program": "Our DFT code, after the semilocal runs in VASP 6.6.1, with our own scripts for the search, the relaxations and the size correction", "known_error": "As it's run here, against 45 measured levels of 3d metals on a site (19 in Si or Ge), this method was 0.18 eV off on average, or 16% of the gap (101% at worst), where guessing mid-gap is 24% off. Any that it didn't find in the gap (7) count as at its edge. That missed our pass mark, since it often mistook the change from one guest to another. As it's run here, 30 levels of 3d metals were 0.18 eV from measured ones on average, or 21% of their mean depth. Any that it didn't find in the gap (5) count as at its edge. For impurities of all sorts it missed our pass mark in Ge, since it lacked over a fifth of the levels and it often mistook the change from one guest to another: 30 levels were 24% of the gap off on average, and mostly too high. The tests of the method as it's run here weren't blind: the calculation, and our rules for which values count, were refined after results on those cases had been seen, though nothing was fitted to them."}, "values": {"host_band_gap_eV": 0.72, "stable_charges": [1, 0], "transition_levels": [{"charges": "+1/0", "above_valence_band_eV": 0.2, "below_conduction_band_eV": 0.52}], "capture_of_a_carrier": {"charge_before": 1, "captures": "electron", "zero_phonon_line_eV": 0.52, "relaxation_energy_eV": 0.15, "mean_phonon_energy_meV": 14, "huang_rhys_factor": 10.9, "classical_barrier_to_nonradiative_capture_eV": 0.24, "emission_peak_if_radiative_eV": 0.37, "emission_width_at_300_K_eV": 0.21}}}, "DD-RSH-CAM": {"method": {"name": "DD-RSH-CAM supercell at one k-point, with the atoms relaxed from where r²SCAN+rVV10 left them after a search in PBEsol, and also from where the other hybrid did, and corrected for its size, with r²SCAN+rVV10's changes of energy in a larger supercell of 100 atoms at four k-points", "program": "Our DFT code, after the semilocal runs in VASP 6.6.1, with our own scripts for the search, the relaxations and the size correction", "known_error": "As it's run here, against 42 measured levels of 3d metals on a site (19 in Si or Ge), this method was 0.23 eV off on average, or 19% of the gap (89% at worst), where guessing mid-gap is 24% off. Any that it didn't find in the gap (7) count as at its edge. That missed our pass mark, since it often mistook the change from one guest to another. It gave no value for 3 more. As it's run here, 27 levels of 3d metals were 0.44 eV from measured ones on average, or 51% of their mean depth. We count that as a miss. Any that it didn't find in the gap (7) count as at its edge. It gave no value for 3 more, which may be the harder ones. For impurities of all sorts it missed our pass mark in Ge, since it lacked over a fifth of the levels and it often mistook the change from one guest to another: 30 levels were 23% of the gap off on average, and mostly too high. The tests of the method as it's run here weren't blind: the calculation, and our rules for which values count, were refined after results on those cases had been seen, though nothing was fitted to them."}, "values": {"host_band_gap_eV": 0.54, "stable_charges": [1, 0], "transition_levels": [{"charges": "+1/0", "above_valence_band_eV": 0.05, "below_conduction_band_eV": 0.48}]}}}, "formation_energy_from_the_elements_in_mid_gap": {"about": "The guest comes from its element at 0 K, and any atom that it replaces returns to its own, so no compound limits their chemical potentials. The Fermi level is in the middle of HSE06's gap, and each method has its own lowest charge there. The elements have r²SCAN's structures and magnetic orders in each method, but for weak moments and moves worth under 0.05 eV, and any change that r²SCAN found in a larger supercell is added in each. Unless it's noted otherwise, the r²SCAN and rev-vdW-DF2 values are VASP's, shifted by our DFT code's difference from it on single points in r²SCAN. The HSE06 value comes from the same code and supercells as its levels, with no dispersion forces. The rev-vdW-DF2 value comes from single points in VASP on r²SCAN's structures and spins, at each charge within 0.5 eV of the lowest in r²SCAN. HSE06's and rev-vdW-DF2's formation energies haven't been checked against measurements. The charge in mid-gap is 0 in r²SCAN+rVV10, 0 in HSE06, +2 in rev-vdW-DF2. HSE06's value rests on elemental Ti, and a hybrid is poorly suited to a metal with partly filled d bands.", "r²SCAN+rVV10": {"program": "VASP, shifted towards our DFT code", "charge": 0, "energy_eV": -0.88}, "HSE06": {"program": "our DFT code", "charge": 0, "energy_eV": -1.26, "by_charge_with_fermi_level_at_valence_band_top_eV": {"+1": -1.46, "0": -1.26}}, "rev-vdW-DF2": {"program": "VASP, shifted towards our DFT code", "charge": 2, "energy_eV": -0.23}, "agreement": {"on_the_sign": "they agree", "spread_eV": 1.03, "spread_as_percent_of_the_mean_size": 130}}, "explaining_quantities": {"about": "These are for the first supercell, and the charges that came out stable, except those whose energy is only an estimate. Each functional relaxes from the last one's structure, and stops once it's predicted to gain under 8 meV more (16 in r²SCAN, after its first step), so distances may be a few hundredths of an Å off its own minimum, or still the last one's. One k-point can split bonds that should be equal, by as much as 6% for a soft centre in a narrow gap, and so a splitting of that size doesn't show a real distortion. A guest's move off its site may be false too. Orbitals are Kohn–Sham ones at the supercell's one k-point, which misses the band edges, and count from that functional's own valence-band top with no correction for the cell's charge, so they aren't transition levels. The nearest atoms needn't all be bonded.", "host_band_edges_on_r²SCAN+rVV10's_structure_with_the_mean_potentials_aligned": {"r²SCAN+rVV10": {"valence_band_top_eV": 0.0, "conduction_band_bottom_eV": 0.52}, "HSE06": {"valence_band_top_eV": -0.11, "conduction_band_bottom_eV": 0.61}}, "host_static_permittivity_in_r²SCAN_principal_values": [39.2, 105.8, 105.8], "r²SCAN+rVV10": {"moments_and_shares": "within VASP's atomic spheres", "nearest_atoms_of_the_replaced_atom_Å": {"Te": [2.8, 2.86, 2.86, 3.17, 3.18, 3.23]}, "by_charge": {"+2": {"nearest_atoms_Å": {"Te": [2.82, 2.82, 2.87, 2.88, 2.89, 2.89]}, "guest_off_its_site_Å": 0.41, "largest_move_of_a_host_atom_Å": 0.27, "the_cell's_moment_μB": 0, "highest_filled_orbital": {"eV": -0.51, "percent_on_the_guest": 7}, "lowest_empty_orbital": {"eV": 0.3, "percent_on_the_guest": 82}}, "+1": {"nearest_atoms_Å": {"Te": [2.87, 2.87, 2.88, 2.95, 2.95, 2.99]}, "guest_off_its_site_Å": 0.31, "largest_move_of_a_host_atom_Å": 0.18, "the_cell's_moment_μB": 1, "moment_on_the_guest_μB": 1.03, "highest_filled_orbital": {"eV": -0.21, "percent_on_the_guest": 65}, "lowest_empty_orbital": {"eV": 0.39, "percent_on_the_guest": 77}}, "0": {"nearest_atoms_Å": {"Te": [2.87, 2.91, 2.91, 3.01, 3.01, 3.08]}, "guest_off_its_site_Å": 0.22, "largest_move_of_a_host_atom_Å": 0.11, "the_cell's_moment_μB": 2, "moment_on_the_guest_μB": 1.55, "highest_filled_orbital": {"eV": 0.13, "percent_on_the_guest": 80}, "lowest_empty_orbital": {"eV": 0.81, "percent_on_the_guest": 12}}}}, "HSE06": {"moments_and_shares": "Hirshfeld's and Voronoi's, in our DFT code", "nearest_atoms_of_the_replaced_atom_Å": {"Te": [2.8, 2.86, 2.86, 3.18, 3.18, 3.23]}, "by_charge": {"+1": {"nearest_atoms_Å": {"Te": [2.85, 2.85, 2.87, 2.92, 2.92, 2.95]}, "guest_off_its_site_Å": 0.33, "largest_move_of_a_host_atom_Å": 0.2, "the_cell's_moment_μB": 1, "moment_on_the_guest_μB": 1.01, "highest_filled_orbital": {"eV": -0.53, "percent_on_the_guest": 5}, "lowest_empty_orbital": {"eV": 0.92, "percent_on_the_guest": 55}}, "0": {"nearest_atoms_Å": {"Te": [2.88, 2.9, 2.9, 3.02, 3.02, 3.04]}, "guest_off_its_site_Å": 0.21, "largest_move_of_a_host_atom_Å": 0.09, "the_cell's_moment_μB": 2, "moment_on_the_guest_μB": 1.73, "highest_filled_orbital": {"eV": -0.31, "percent_on_the_guest": 37}, "lowest_empty_orbital": {"eV": 1.1, "percent_on_the_guest": 4}}}}, "DD-RSH-CAM": {"moments_and_shares": "Hirshfeld's and Voronoi's, in our DFT code", "nearest_atoms_of_the_replaced_atom_Å": {"Te": [2.81, 2.87, 2.87, 3.17, 3.17, 3.22]}, "by_charge": {"+1": {"nearest_atoms_Å": {"Te": [2.86, 2.86, 2.88, 2.92, 2.93, 2.94]}, "guest_off_its_site_Å": 0.31, "largest_move_of_a_host_atom_Å": 0.19, "the_cell's_moment_μB": 1, "moment_on_the_guest_μB": 1.04, "highest_filled_orbital": {"eV": -0.54, "percent_on_the_guest": 3}, "lowest_empty_orbital": {"eV": 0.77, "percent_on_the_guest": 17}}, "0": {"nearest_atoms_Å": {"Te": [2.9, 2.92, 2.92, 3.03, 3.03, 3.04]}, "guest_off_its_site_Å": 0.2, "largest_move_of_a_host_atom_Å": 0.07, "the_cell's_moment_μB": 2, "moment_on_the_guest_μB": 1.76, "highest_filled_orbital": {"eV": -0.42, "percent_on_the_guest": 16}, "lowest_empty_orbital": {"eV": 0.9, "percent_on_the_guest": 4}}}}}, "structure": {"host": {"relaxed_in": "r²SCAN+rVV10", "relaxed_by": "our DFT code", "cell": {"a": 4.171, "c": 10.808}, "sites": [["Ge", "3a", 0, 0, 0], ["Te", "3a", 0, 0, 0.4678]], "starting_structure": "a calculated one from the Materials Project"}, "defect_in_r²SCAN+rVV10": {"supercell_vectors_Å": [[0.0, 0.0, -10.808], [10.428, 6.021, -3.603], [0.0, -12.042, -3.603]], "the_16_nearest_atoms_from_the_guest_by_charge_Å": {"+2": [["Te", 0.01, 2.26, 1.69], ["Te", 1.97, -1.13, 1.68], ["Te", -1.96, -1.13, 1.77], ["Te", 2.02, 1.17, -1.68], ["Te", -2.08, 1.18, -1.63], ["Te", -0.02, -2.38, -1.63], ["Ge", 2.03, -1.24, -3.2], ["Ge", -0.06, 2.38, -3.19], ["Ge", -2.14, -1.24, -3.21], ["Ge", 2.07, 3.59, 0.37], ["Ge", 4.15, 0.0, 0.37], ["Ge", -2.16, 3.57, 0.38], ["Ge", 2.02, -3.66, 0.38], ["Ge", -4.2, -0.01, 0.39], ["Ge", -2.11, -3.63, 0.39], ["Ge", 2.03, 1.17, 4.04]], "+1": [["Te", 0.04, 2.34, 1.66], ["Te", 2.05, -1.14, 1.66], ["Te", -1.99, -1.15, 1.74], ["Te", 0.02, -2.38, -1.76], ["Te", -2.05, 1.21, -1.75], ["Te", 2.07, 1.2, -1.79], ["Ge", 2.06, -1.21, -3.3], ["Ge", -0.02, 2.4, -3.3], ["Ge", -2.1, -1.21, -3.3], ["Ge", -2.11, 3.6, 0.3], ["Ge", 4.17, 0.0, 0.28], ["Ge", 2.06, -3.63, 0.3], ["Ge", 2.09, 3.61, 0.28], ["Ge", -2.1, -3.61, 0.3], ["Ge", -4.18, -0.01, 0.3], ["Ge", 2.07, 1.19, 3.93]], "0": [["Te", -2.02, -1.16, 1.68], ["Te", 2.13, -1.14, 1.62], ["Te", 0.07, 2.41, 1.62], ["Te", 0.07, -2.36, -1.87], ["Te", -2.01, 1.25, -1.87], ["Te", 2.09, 1.21, -1.9], ["Ge", -2.06, -1.18, -3.4], ["Ge", -2.09, -3.6, 0.24], ["Ge", 2.11, -3.59, 0.23], ["Ge", -4.16, -0.01, 0.24], ["Ge", -2.06, 3.62, 0.23], ["Ge", 2.11, -1.19, -3.42], ["Ge", 0.02, 2.44, -3.42], ["Ge", 4.2, 0.0, 0.21], ["Ge", 2.1, 3.64, 0.21], ["Ge", -0.02, -2.38, 3.82]]}}}, "notes": {"on all the methods": ["Charges from +2 to −4 were calculated, in a supercell of 50 atoms whose images lie 10.8 Å apart. There, at one mean-value k-point, away from Γ, VASP relaxed 82 defect structures with PBEsol, and then, with r²SCAN+rVV10, the best at each charge that the defect held. A relaxation stops, often at its first step in the second functional, once it is predicted to gain under 4 meV more in the first or 8 meV in the second (16 after its first step), and that gain is counted. One that runs out of steps may have up to 50 meV left. The size correction (after Kumagai and Oba) uses a static permittivity of 39 to 106 by axis. Of the structures in PBEsol, 28 began from random distortions, at charges of +2, +1, 0, −1 and −2, and ten of these came to no usable end. Where PBEsol left other forms near the best there, the lowest few were relaxed in r²SCAN+rVV10 too. Last, ten in PBEsol began from the best structure of a nearby charge. That stage found no clearly lower state that is counted.", "Only the nearest neighbours are listed, so longer bonds may be left out.", "Every value leaves out spin–orbit coupling, which in r²SCAN+rVV10 narrows the host's gap by 0.10 eV (20%).", "The host was relaxed with its symmetry kept. On a coarser k-mesh that both codes took, VASP's gap with the supercell's PAW files differs from our DFT code's in HSE06 by −0.020 eV (−2.7%), and in DD-RSH-CAM by +0.030 eV (+5.5%).", "DD-RSH-CAM's share of exact exchange comes from the electronic permittivity in r²SCAN, and wasn't made self-consistent. Fitted to the screening in the random-phase approximation on r²SCAN's bands, its inverse range is 1.21 Å⁻¹.", "The search can still miss a lower structure. In 91 settled defects of a random sample, twelve further random starting structures at each charge that they held lowered the least energy at some Fermi level by over 0.1 eV in 11, in r²SCAN's first supercell. The median of those falls was 0.4 eV (17% of the gap), and the largest 1.9 eV. Counting unstable charges too, 27 of 424 states fell by over 0.1 eV. This record's values include no such further random structures.", "To scale any error here, 0.1 eV is 14% of this crystal's gap in HSE06. The tests and other runs of ours that the methods' notes cite mostly used earlier builds of the programs."], "on r²SCAN+rVV10": ["Aligned by the mean electrostatic potential, HSE06's valence-band top lies 0.11 eV below r²SCAN+rVV10's, and its conduction-band bottom 0.09 eV above r²SCAN+rVV10's, whose gap is 0.52 eV with the supercell's settings. Unless it is said below, a deep level stays put while those edges move, so its depth changes by that edge's shift.", "With r²SCAN+rVV10, VASP also relaxed the states that are stable or nearly so in a larger supercell, of 100 atoms whose images lie 14.0 Å apart, and corrected them likewise. That changed their energies by −0.23 eV at +2, −0.14 eV at +1, −0.11 eV at 0 and −0.13 eV at −1. In that cell they and the perfect crystal were last relaxed with four k-points in place of one, which by itself changed their energies by up to 0.07 eV, except that a state with a trapped or a widely spread carrier kept one, and takes that change from a state without it. One k-point had distorted the perfect crystal there, by 0.06 Å (root mean square), which the four undid. The first supercell keeps such a distortion, of 0.04 Å in r²SCAN+rVV10, so its structures are less sure. The results include those changes, while the structures and the relaxation that follows a capture are the first cell's. Any other charge takes the change of the nearest one that was repeated. Counting from the valence-band top, the first cell alone gave (+1/0) at 0.32 eV. A still larger cell might move the formation energy by up to as much again, either way.", "No negative state was found to be stable in the gap (though the crossing (0/−1) lies only 0.22 eV inside the conduction band).", "At a charge of +2, it has 6 Te at 2.82 to 2.89 Å, where Ge had 6 Te at 2.81 to 3.23 Å, and lies 0.4 Å off the site. At a charge of +1, with one unpaired electron and 83% of the atoms' spin on one Ti, it has 6 Te at 2.87 to 2.99 Å, where Ge had 6 Te at 2.81 to 3.23 Å, and lies 0.3 Å off the site. At a charge of 0, with two unpaired electrons and 84% of the atoms' spin on one Ti, it has 6 Te at 2.87 to 3.08 Å, where Ge had 6 Te at 2.81 to 3.23 Å.", "At a charge of +1 the defect can capture an electron from the conduction-band bottom, which frees 0.38 eV. The atoms then move, by 2.3 amu^½ Å in mass-weighted distance, and give 0.09 eV to phonons, so the emission peaks at 0.29 eV. Of that relaxation, 0.03 eV is the correction for the cell's size, mostly for the ions' polarisation beyond it. The motion and its forces are only those within the cell. They relax too little within the cell for the phonons' energy to be told from noise, but by a classical estimate the band is 0.16 eV wide at half its height at 300 K. As it came, that energy is 14 meV, for a Huang–Rhys factor of 6.4, which is only for information. The two states' parabolas cross 0.24 eV up, which is the classical barrier to capture without light. Any error in HSE06's gap passes into these energies. This isn't the light of a transition within Ti's own d or f shells, which wasn't calculated. With so little relaxation the barrier can't be told from noise either. In our tests of an earlier version of this method in GaN, emission peaks were 0.15 to 0.9 eV too low, or 4 to 26% of its gap. This capture's relaxation rests on one k-point in the first supercell, and has no usable check on more. ", "Where Ti has a partly filled d or f shell, its levels are less sure, since r²SCAN misplaces such a shell. That near the valence-band top, and at so high a charge, (+2/+1) may not lie in the gap at all, given the error of the correction for the cell's size.", "At a charge of −1, −3 and −4, where it isn't stable, the last carriers may be the band's own, which only so small a cell holds near the defect. The level (+2/+1) lies inside r²SCAN's own valence band, and would leave the gap if it moved with that edge to HSE06's.", "The chemical potentials rest on energies at 0 K in r²SCAN+rVV10, by our DFT code, of the elements, the host and any competing phases, each relaxed within its symmetry and searched for lower magnetic states in small cells. Those phases were picked from lists of known and predicted crystals by earlier calculations and learned potentials' estimates, so one may have been missed. Unmeasured cells that seem to be only the host with a little of the guest weren't counted."], "on HSE06": ["Our DFT code then relaxed the perfect cell and nine of the defect's structures in HSE06, on the same lattice but without dispersion forces. The perfect cell's atoms moved by up to 0.01 Å, which gained 0.01 eV, and the defect's structures were given the same moves beforehand. The valence-band top and the gap of 0.72 eV are HSE06's by our DFT code for the crystal's own cell, whose atoms were relaxed likewise, but on a k-mesh and with its symmetry kept. That hardly changed the gap.", "At each structure's end our DFT code searched for a lower electronic state, with the net spin free. The atoms were held in that search, so it can miss a state that is lower only once they have moved. For the states that count it found none more than 0.03 eV lower.", "With r²SCAN+rVV10, VASP also relaxed the states that are stable or nearly so in a larger supercell, of 100 atoms whose images lie 14.0 Å apart, and corrected them likewise. That changed their energies by −0.23 eV at +2, −0.14 eV at +1, −0.11 eV at 0 and −0.13 eV at −1. In that cell they and the perfect crystal were last relaxed with four k-points in place of one, which by itself changed their energies by up to 0.07 eV, except that a state with a trapped or a widely spread carrier kept one, and takes that change from a state without it. One k-point had distorted the perfect crystal there, by 0.06 Å (root mean square), which the four undid. The first supercell keeps such a distortion, of 0.04 Å in r²SCAN+rVV10, so its structures are less sure. HSE06 wasn't run in that cell, and its energies at those charges are given the same changes. Any other charge takes the change of the nearest one that was repeated.", "As the Fermi level rises through the gap, the defect's charge goes from +1 to 0. (+1/0) lies 0.20 eV above the valence-band top and 0.52 eV below the conduction-band bottom. No negative state was found to be stable in the gap (though the crossing (0/−2) lies only 0.24 eV inside the conduction band).", "Counting from the valence-band top, the study from r²SCAN+rVV10's energies, in the same gap, has (+2/+1) at 0.09 eV; (+1/0) at 0.34 eV.", "At a charge of +1, with one unpaired electron and 90% of the atoms' spin on one Ti, it has 6 Te at 2.85 to 2.95 Å, where Ge had 6 Te at 2.81 to 3.24 Å, and lies 0.3 Å off the site. At a charge of 0, with two unpaired electrons and 86% of the atoms' spin on one Ti, it has 6 Te at 2.88 to 3.04 Å, where Ge had 6 Te at 2.81 to 3.24 Å.", "In HSE06 some of the charge is in a band at a charge of −1, so that state is left out.", "The defect's own relaxation in HSE06 gained 0.03 eV at +2, 0.02 eV at +1, 0.02 eV at 0, 0.06 eV at −2, 0.06 eV at −3 and 0.08 eV at −4.", "At a charge of +1 the defect can capture an electron from the conduction-band bottom, which frees 0.52 eV. The atoms then move, by 2.8 amu^½ Å in mass-weighted distance, and give 0.15 eV to phonons, so the emission peaks at 0.37 eV. Of that relaxation, 0.03 eV is the correction for the cell's size, mostly for the ions' polarisation beyond it. The motion and its forces are only those within the cell. By the forces that set off that motion, the phonons' mean energy is 14 meV, and so the Huang–Rhys factor is 11. That makes the band 0.11 eV wide at half its height in the cold, and 0.21 eV at 300 K. The two states' parabolas cross 0.24 eV up, which is the classical barrier to capture without light. Any error in HSE06's gap passes into these energies. Stiff modes rule the phonons' mean energy, so the Huang–Rhys factor is a lower bound. This isn't the light of a transition within Ti's own d or f shells, which wasn't calculated. This hybrid's light, as it's calculated here, wasn't checked against measurement. This capture's relaxation rests on one k-point in the first supercell, and has no usable check on more. ", "Where Ti has a partly filled d or f shell, its levels are less sure, since its starting structures and spins come from semilocal functionals, and a hybrid too can misplace such a shell."], "on DD-RSH-CAM": ["Our DFT code then relaxed the perfect cell and ten of the defect's structures in DD-RSH-CAM, on the same lattice but without dispersion forces. The perfect cell's atoms moved by up to 0.01 Å, which gained 0.01 eV, and the defect's structures were given the same moves beforehand. The valence-band top and the gap of 0.54 eV are DD-RSH-CAM's by our DFT code for the crystal's own cell, whose atoms were relaxed likewise, but on a k-mesh and with its symmetry kept. That narrowed the gap by 0.01 eV. DD-RSH-CAM's share of exact exchange falls from 100% at short range to 3% at long range, which is the inverse of the crystal's electronic permittivity, and is half way between at 0.4 Å.", "At each structure's end our DFT code searched for a lower electronic state, with the net spin free. The atoms were held in that search, so it can miss a state that is lower only once they have moved. For the states that count it found none more than 0.03 eV lower.", "At a charge of −2 the defect was also relaxed from the structure and spin that it has in HSE06, which gave no clearly lower state that it holds tightly.", "With r²SCAN+rVV10, VASP also relaxed the states that are stable or nearly so in a larger supercell, of 100 atoms whose images lie 14.0 Å apart, and corrected them likewise. That changed their energies by −0.23 eV at +2, −0.14 eV at +1, −0.11 eV at 0 and −0.13 eV at −1. In that cell they and the perfect crystal were last relaxed with four k-points in place of one, which by itself changed their energies by up to 0.07 eV, except that a state with a trapped or a widely spread carrier kept one, and takes that change from a state without it. One k-point had distorted the perfect crystal there, by 0.06 Å (root mean square), which the four undid. The first supercell keeps such a distortion, of 0.04 Å in r²SCAN+rVV10, so its structures are less sure. DD-RSH-CAM wasn't run in that cell, and its energies at those charges are given the same changes. Any other charge takes the change of the nearest one that was repeated.", "As the Fermi level rises through the gap, the defect's charge goes from +1 to 0. (+1/0) lies 0.05 eV above the valence-band top and 0.48 eV below the conduction-band bottom. No negative state was found to be stable in the gap (though the crossing (0/−4) lies only 0.13 eV inside the conduction band).", "Counting from the valence-band top, the study from r²SCAN+rVV10's energies, in HSE06's gap of 0.7 eV, has (+2/+1) at 0.09 eV; (+1/0) at 0.34 eV. That puts (+2/+1) 0.63 eV and (+1/0) 0.38 eV below HSE06's conduction-band bottom.", "At a charge of +1, with one unpaired electron and 91% of the atoms' spin on one Ti, it has 6 Te at 2.86 to 2.94 Å, where Ge had 6 Te at 2.82 to 3.22 Å, and lies 0.3 Å off the site. At a charge of 0, with two unpaired electrons and 88% of the atoms' spin on one Ti, it has 6 Te at 2.90 to 3.04 Å, where Ge had 6 Te at 2.82 to 3.22 Å.", "In DD-RSH-CAM some of the charge is in a band at a charge of −1, so that state is left out.", "The defect's own relaxation in DD-RSH-CAM gained 0.03 eV at +2, 0.02 eV at +1, 0.02 eV at 0, 0.20 eV at −2, 0.17 eV at −3 and 0.02 eV at −4.", "Where Ti has a partly filled d or f shell, its levels are less sure, since its starting structures and spins come from semilocal functionals, and a hybrid too can misplace such a shell.", "The level (+1/0) lies so near the valence-band top that the charge +1 may not be stable."]}, "run_times": ["HSE06 single point, with a search for lower states, in our DFT code (50 atoms): 11 s on one H200.", "HSE06 relaxation, with a search for lower states, in our DFT code (50 atoms): 14 s on one H200.", "HSE06 band edges of the host in our DFT code, 2 runs (2 atoms): 5 to 11 s each on 16 vCPUs (AMD EPYC, Intel Xeon).", "HSE06 relaxation of the host's own cell in our DFT code (2 atoms): 12 s on 8 vCPUs (AMD EPYC).", "HSE06 relaxation, with a search for lower states, in our DFT code, 9 runs (50 atoms): 424 to 3,413 s each on 8 vCPUs (AMD EPYC, Intel Xeon).", "DD-RSH-CAM single point, with a search for lower states, in our DFT code (50 atoms): 24 s on one H200.", "DD-RSH-CAM relaxation, with a search for lower states, in our DFT code (50 atoms): 16 s on one H200.", "DD-RSH-CAM band edges of the host in our DFT code, 2 runs (2 atoms): 7 to 8 s each on 16 vCPUs (AMD EPYC).", "DD-RSH-CAM relaxation of the host's own cell in our DFT code (2 atoms): 9 s on 8 vCPUs (AMD EPYC).", "DD-RSH-CAM relaxation, with a search for lower states, in our DFT code, 11 runs (50 atoms): 927 to 6,373 s each on 8 vCPUs (AMD EPYC, Intel Xeon).", "HSE06 single point, with a search for lower states, in our DFT code (50 atoms): 601 s on 8 vCPUs (AMD EPYC).", "HSE06 single point of a reference in our DFT code, 2 runs (2 atoms): 20 to 21 s each on 8 vCPUs (AMD EPYC).", "r²SCAN+rVV10 single point, with a search for lower states, in our DFT code, 4 runs (50 atoms): 94 to 249 s each on 8 vCPUs (AMD EPYC, Intel Xeon).", "r²SCAN+rVV10 single point of a reference in our DFT code, 2 runs (2 atoms): 5 s each on 8 vCPUs (AMD EPYC, Intel Xeon).", "G₀W₀ of the host in our DFT code (2 atoms): 43 s on 16 vCPUs (Intel Xeon).", "G₀W₀ of a doped supercell in our DFT code (50 atoms): 213 s on 16 vCPUs (Intel Xeon)."]}